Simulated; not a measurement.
{"material": "amorphous Ge₂₇S₅₀Te₂₃", "nominal_atomic_percent": {"Ge": 27.0, "S": 50.0, "Te": 23.0}, "how_its_cells_were_made": "A learned potential (a NEP) cooled 6 melts of about 100 atoms (starting temperature 1200 K) at 0.7 K/ps, under 0.3 GPa, and another, PET-MAD, annealed them. VASP, in r²SCAN+rVV10 without spin, then relaxed each glass's atoms and volume at 0 K. The melts were cooled under a load, which was chosen to bring six trial glasses near their measured densities. So fast a quench leaves more disorder than a real glass has, and the composition may really crystallise or unmix.", "cell": "Number 5 of 6. One cell's values scatter about the glass's.", "atoms_in_the_cell": {"Ge": 27, "S": 50, "Te": 23}, "structure": {"method": "A learned potential's quench, last relaxed in r²SCAN+rVV10 by our DFT code.", "cubic_cell_side_angstrom": 14.585, "positions_angstrom": {"Ge": [[8.18, 0.23, 12.11], [4.85, 5.01, 13.01], [14.45, 2.83, 11.74], [9.59, 13.24, 3.23], [3.58, 9.46, 1.06], [12.26, 9.66, 9.13], [5.1, 2.4, 3.49], [7.75, 7.4, 4.72], [0.49, 0.25, 10.4], [0.78, 7.85, 10.79], [6.71, 7.96, 8.87], [8.34, 10.1, 2.52], [9.43, 8.92, 10.8], [1.05, 14.58, 4.33], [5.28, 9.08, 3.41], [8.66, 12.37, 14.54], [9.42, 0.88, 5.86], [2.93, 2.88, 13.78], [9.72, 1.85, 9.43], [1.92, 10.28, 13.37], [4.03, 6.63, 10.17], [12.68, 0.09, 4.61], [7.58, 3.62, 4.32], [10.87, 10.98, 12.23], [7.73, 3.03, 12.16], [2.04, 13.78, 7.59], [3.36, 0.69, 1.95]], "S": [[10.79, 12.5, 13.87], [2.93, 2.65, 2.95], [11.5, 0.38, 6.47], [8.3, 1.59, 7.64], [7.02, 5.97, 7.91], [1.33, 2.32, 10.1], [2.29, 11.61, 7.14], [1.93, 6.08, 9.87], [6.69, 10.76, 3.85], [3.86, 3.42, 11.8], [8.47, 13.57, 5.14], [8.95, 1.75, 13.55], [0.71, 2.86, 13.85], [3.86, 0.92, 14.38], [11.44, 14.42, 2.8], [1.78, 13.78, 2.37], [14.17, 1.67, 4.06], [3.3, 10.07, 3.23], [5.35, 8.15, 1.38], [9.42, 11.15, 10.51], [4.39, 7.07, 12.35], [3.8, 4.59, 0.35], [10.22, 11.11, 3.11], [4.54, 8.43, 8.96], [5.55, 7.53, 4.99], [8.97, 3.73, 10.43], [14.53, 14.01, 8.38], [7.26, 12.97, 12.91], [6.51, 3.73, 2.38], [8.73, 5.41, 4.89], [5.25, 0.23, 3.04], [3.96, 11.0, 14.09], [7.58, 9.51, 7.48], [8.62, 7.9, 2.72], [6.42, 1.4, 11.37], [7.83, 10.36, 0.37], [14.17, 13.07, 5.1], [10.29, 8.92, 12.86], [1.7, 8.59, 0.26], [9.71, 14.47, 10.52], [13.29, 0.85, 11.6], [7.08, 4.86, 13.22], [9.37, 2.29, 4.11], [5.86, 2.85, 5.55], [8.26, 13.85, 1.56], [2.13, 9.62, 11.25], [2.59, 0.5, 5.85], [7.43, 8.02, 10.98], [8.91, 8.4, 6.4], [10.8, 7.92, 9.4]], "Te": [[2.21, 13.48, 11.76], [13.83, 10.96, 2.46], [12.14, 8.8, 5.5], [12.62, 8.99, 0.86], [3.96, 0.12, 9.18], [4.64, 11.7, 6.65], [13.21, 11.02, 11.18], [14.4, 8.38, 8.45], [11.53, 10.98, 7.03], [12.92, 4.88, 11.23], [12.28, 4.16, 5.16], [0.41, 5.45, 2.03], [5.47, 4.66, 9.25], [2.32, 6.31, 3.79], [14.32, 5.15, 6.84], [12.61, 6.79, 2.47], [0.43, 12.4, 13.69], [10.88, 4.68, 7.44], [2.15, 4.49, 5.84], [5.37, 12.32, 9.19], [14.07, 6.85, 12.79], [0.04, 9.38, 4.5], [12.12, 2.7, 8.92]]}}, "density": {"method": "The volume that VASP's r²SCAN+rVV10 gave after the learned potential's quench.", "known_error": "It was about 4% under the measured density in 32 chalcogenide glasses and films.", "g_per_cm3": 3.48}, "thermal_conductivity": {"method": "Calculated by the harmonic theory of Allen and Feldman, in r²SCAN+rVV10 without spin, by our plane-wave PAW DFT code. That relaxed the cell's atoms again at its volume, to 0.003 eV/Å, and found its force constants by perturbation theory, at 300 eV and Γ. They were interpolated to 4×4×4 wavevectors, with the long-ranged forces of the Born charges. A mode's diffusivity sums its couplings to the others by the heat flux, and we gave that sum's delta function a Gaussian's standard deviation of 0.51 meV, which is four spacings of the lower half of the modes. The modes have Bose–Einstein statistics, and the structure is frozen at every temperature. Anharmonicity, the long free paths of sound waves, any electrons' heat and a film's interfaces are left out.", "known_error": "It usually reads low, and it failed its check on changes. For about 35 chalcogenide glasses and films at room temperature, it gave a median of about 0.75 of the measured value, and 0.6 to 1.15 for eight in ten. Most bulk selenides read about 0.7, as did Ge₂Sb₂Te₅, the best-measured film, while one laboratory's films and two Te-rich glasses mostly read high. It followed the changes among bulk Ge–Ga–Se glasses, but among like tellurides it did worse than assuming none. Other temperatures are unchecked, and many such glasses soften or crystallise below 600 K.", "at_300_k_w_per_m_k": 0.158, "along_x_y_and_z_at_300_k_w_per_m_k": [0.153, 0.138, 0.183], "by_temperature_w_per_m_k": {"100 K": 0.13, "150 K": 0.144, "200 K": 0.151, "250 K": 0.155, "300 K": 0.158, "400 K": 0.161, "500 K": 0.162, "600 K": 0.163}}, "dielectric_response": {"method": "Perturbation theory in r²SCAN+rVV10 by our DFT code, on one shifted k-point, with the ions' part from the harmonic modes at Γ. One soft mode can dominate that part in a cell.", "known_error": "These weren't checked against measurements, and defect levels in a quenched cell's gap can inflate them. In 99 chalcogenide cells the electronic constant was a median 6% above that of a method in VASP, and the static one 9%.", "electronic_dielectric_constant": 5.77, "static_dielectric_constant": 7.88, "mean_born_charges_e": {"Ge": 2.56, "S": -1.36, "Te": -0.05}}, "run_times": ["r²SCAN+rVV10 relaxation, perturbation theory with a field and Allen–Feldman sums in our DFT code (100 atoms): 765 s on 16 vCPUs (AMD EPYC)."]}